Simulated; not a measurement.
{"formula": "Ba3ZnMo2O9", "space_group": "C2", "property": "orbital make-up of the electronic states", "method": {"name": "r²SCAN+U (U = 2.7 eV on Mo), with Löwdin's projections of the states", "program": "our DFT code", "known_error": "In our tests on eleven compounds of Cr to Ni, VASP's U, which acts on other orbitals than our DFT code's, gave the d states 1 to 9 points more of the valence edge, in one made the lowest empty state another band's, and moved the d states' centre up by up to 0.4 eV and the anion's p down by up to 0.6 in the five where those were compared, while another choice of orbitals often changes a share by 10 to 60% of itself."}, "notes": ["Our DFT code projects the states on free atoms' orbitals, made orthogonal by Löwdin's method, and our own script averages over energy, so counts and shares are approximate.", "A shell's centre is the mean energy of the middle 80% of its filled states, over all its element's atoms, and its marks are the means around their 10% and 90% points. Its count includes its share of the bonds, so a formally empty shell has one too.", "What a shell has below the lowest energy that is counted, as in the 2s bands of N, O and F, is left out, so its count can be short.", "In our tests against measurement (in arXiv:1505.05245 and arXiv:2007.11150), r²SCAN put the d states of Zn and Cd 1.6 to 3.2 eV too high.", "Energies are from the valence-band top, and states are counted down to −12 eV, or −17 for Ba 5p and Zn 3d. A shell may have gaps between its marks, so its centre is a mean and needn't be a level. Weight in a distant band can pull a mark far out, and the centre too.", "The U lowers the filled states of the shell that it acts on and raises the empty ones, so these figures depend on its size.", "The shares of the highest filled and the lowest empty state are means over any states that are degenerate with them. Those within 0.3 eV can differ, since a flatter band nearby can outweigh that state.", "The rest of the states lies in shells that aren't named, such as most elements' outer s, or in no orbital, as between the atoms. Most metals' empty p shells aren't projected on, so their neighbours' counts and shares take in part of that weight.", "The empty d shell of Ba is projected on for the shares, and not for the counts.", "The d shell of Ba is wide enough to take in part of the neighbours' states, so its weight in the filled states can be too high.", "These states are calculated without spin–orbit coupling, which would split Ba 5p.", "The remaining notes are on the crystal's structure and ground state.", "The gap in r²SCAN+U may be too narrow, but a U on Mo or W can also open a gap in a crystal that is really a metal.", "r²SCAN+U can choose the wrong magnetic order, or give one to a crystal that really has none.", "A U can give moments to a compound with one d electron that really has none, as it does the metal SrVO₃, and VO₂, whose ions really pair.", "With a U, an order of the d orbitals can distort a crystal far more than it really does."], "caution": "The crystal's structure or ground state is in some doubt; see the notes after the results.", "structure": {"cell": {"a": 10.031, "b": 5.724, "c": 7.063, "beta": 90.77}, "sites": [["Ba", "2a", 0, 0, 0], ["Ba", "4c", 0.1664, 0.505, 0.3381], ["Zn", "2b", 0, 0.9985, 0.5], ["Mo", "4c", 0.166, 0.5052, 0.8264], ["O", "2a", 0, 0.5015, 0], ["O", "4c", 0.0867, 0.7478, 0.6749], ["O", "4c", 0.0886, 0.2651, 0.6827], ["O", "4c", 0.1722, 0.0092, 0.3275], ["O", "4c", 0.2469, 0.7272, 0.0016]], "relaxed_in": "r²SCAN+U (U = 2.7 eV on Mo)", "starting_structure": "a calculated one from the Alexandria database"}, "values": {"filled_shells": {"Ba 5p": {"electrons_per_atom": 5.9, "centre_eV": -11.9, "lower_mark_eV": -12.2, "upper_mark_eV": -10.4}, "Zn 3d": {"electrons_per_atom": 9.9, "centre_eV": -5.91, "lower_mark_eV": -6.7, "upper_mark_eV": -3.7}, "Mo 4d": {"electrons_per_atom": 3.5, "centre_eV": -4.84, "lower_mark_eV": -6.7, "upper_mark_eV": -1.0}, "O 2p": {"electrons_per_atom": 5.1, "centre_eV": -3.62, "lower_mark_eV": -6.2, "upper_mark_eV": -2.0}}, "shares_within_0.3_eV_of_the_valence_band_top_percent": {"Mo 4d": 46, "O 2p": 46, "Ba 5d": 4, "the rest": 3}, "shares_within_0.3_eV_of_the_conduction_band_bottom_percent": {"Mo 4d": 65, "O 2p": 27, "Ba 5d": 4, "the rest": 4}, "shares_of_the_highest_filled_state_percent": {"O 2p": 51, "Mo 4d": 44, "Ba 5d": 2, "the rest": 3}, "shares_of_the_lowest_empty_state_percent": {"Mo 4d": 67, "O 2p": 24, "Ba 5d": 5, "the rest": 4}}, "ground_state": {"method": "r²SCAN+U", "program": "our DFT code", "energy_above_hull_meV_per_atom": 14, "magnetic_order": "antiferromagnetic"}, "notes_on_the_results": {"notes": ["The highest energy at which Ba 5p holds most of the states is −11.58 eV, and the next band begins 4.30 eV above that.", "The remaining notes are on the crystal's structure and ground state.", "The crystal's relaxation began in space group P-3m1 with 15 atoms in the primitive cell, and didn't keep that symmetry.", "The electrons with a U may settle in several states, and this is the lowest that a search found in this cell."]}, "run_times": {"this_property": ["Our DFT code, r²SCAN+U single point with density of states, 2 runs (30 atoms, 60 k-points, 480-point k-mesh for the density of states, spin-polarised): 8.1 to 10 min each on 16 vCPUs (AMD EPYC).", "Of these, the runs added for the analysis of the shells (methods run: r²SCAN+U) used 2.2 vCPU-hours.", "Of these, the runs added for the analysis of the band edges (methods run: r²SCAN+U) used 2.7 vCPU-hours.", "A calculation may also rest on runs that weren't added for it."]}}